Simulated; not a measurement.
{"formula": "GaTa4Te6Se2", "space_group": "Imm2", "property": "relaxed structure and formation energy", "method": {"name": "r²SCAN+rVV10", "program": "dft", "known_error": "On compounds with a large volume per atom in our tests, it missed measured formation enthalpies by 0.06 eV per atom and volumes by 1.7% on average. Its competing phases and elements may have used any of our builds. Put on one zero, their energies agreed within 0.13 meV per atom in nine of ten, but about one magnetic run in fifty ended in another state."}, "notes": ["A learned potential took the relaxation's first steps, and DFT finished it. No distortion of lower symmetry was looked for, except any that an order of spins or orbitals brings, so the crystal may be unstable against one.", "The values with spin–orbit coupling rest on a further run, with no atom moved and the spins started along c. All the others leave it out.", "The hull is built from a list of measured and predicted phases of these elements, in the same method. Most of those were relaxed by a learned potential and then loosely by DFT, which in a few left the potential's cell as it was.", "In our tests the cohesive energies of 22 transition metals missed by 0.4 eV per atom on average, and a compound carries its elements' errors in proportion.", "A label such as Ta1 counts that element's sites, in the structure's order.", "Our list of phases has no other structure of this formula, so none was compared.", "The relaxed crystal is itself among the listed phases, one from the Materials Project.", "r²SCAN+rVV10 can choose the wrong magnetic order, or give one to a crystal that really has none."], "caution": "Some of these results are doubtful; see the notes after them.", "structure": {"cell": {"a": 7.722, "b": 7.903, "c": 10.95}, "sites": [["Ga", "2a", 0, 0, 0], ["Ta", "4c", 0.1861, 0, 0.4151], ["Ta", "4d", 0, 0.2105, 0.6064], ["Te", "4c", 0.2664, 0, 0.1462], ["Te", "4c", 0.2688, 0, 0.6584], ["Te", "4d", 0, 0.2794, 0.8752], ["Se", "4d", 0, 0.2629, 0.3806]], "relaxed_in": "r²SCAN+rVV10", "before_relaxation": {"source": "a calculated one from the Materials Project", "space_group": "Imm2", "cell": {"a": 7.794, "b": 7.963, "c": 11.075}, "sites": [["Ga", "2a", 0, 0, 0], ["Ta", "4c", 0.1876, 0, 0.4098], ["Ta", "4d", 0, 0.208, 0.6019], ["Te", "4c", 0.2711, 0, 0.1437], ["Te", "4c", 0.2706, 0, 0.6514], ["Te", "4d", 0, 0.2786, 0.8699], ["Se", "4d", 0, 0.2616, 0.3766]]}}, "values": {"formation_energy_eV_per_atom": -0.565, "energy_above_hull_meV_per_atom": 0, "cohesive_energy_eV_per_atom": 4.94, "band_gap_eV": 0.19, "gap_is_direct": false, "least_direct_gap_eV": 0.21, "density_g_per_cm3": 8.53, "volume_Å3_per_atom": 25.7, "magnetic_order": "ferromagnetic", "kind_of_order_is_decided_in_this_method": false, "net_moment_μB_per_formula_unit": 1.0, "formation_energy_with_spin_orbit_eV_per_atom": -0.559, "band_gap_with_spin_orbit_eV": 0.18, "dimensions_of_bonding": 3, "is_polar": true, "nearest_neighbours_Å": {"Ta–Se": 2.51, "Ga–Te": 2.6, "Ta–Te": 2.72}, "neighbours": {"Ga": "4 Te (2 at 2.60 and 2 at 2.61 Å) [GaTe₄ tetrahedron, angles 104 to 116°]", "Ta1": "2 Se at 2.55 Å, 4 Te (1 at 2.74, 1 at 3.01 and 2 at 3.02 Å) and 3 Ta (1 at 2.87 and 2 at 3.04 Å) [TaSe₂Te₄ octahedron, uneven bonds, angles 71 to 109°]", "Ta2": "1 Se at 2.51 Å, 5 Te (2 at 2.72, 2 at 2.95 and 1 at 2.99 Å) and 3 Ta (2 at 3.04 and 1 at 3.33 Å) [TaSeTe₅ octahedron, uneven bonds, angles 73 to 108°]", "Te1 and Te3": "1 Ga at 2.60 to 2.61 Å and 3 Ta at 2.95 to 3.02 Å", "Te2": "3 Ta (2 at 2.72 and 1 at 2.74 Å)", "Se": "3 Ta (1 at 2.51 and 2 at 2.55 Å)"}, "lowest_mixture_of_other_formulas": [{"formula": "GaTa4Te4Se4", "space_group": "F-43m", "share_of_atoms": 0.5, "formation_energy_eV_per_atom": -0.684, "structure_is_from": "the Materials Project"}, {"formula": "GaTa2Te4", "space_group": "P2_1/c", "share_of_atoms": 0.269, "formation_energy_eV_per_atom": -0.445, "structure_is_by_analogy": true}, {"formula": "TaTe2", "space_group": "C2/m", "share_of_atoms": 0.231, "formation_energy_eV_per_atom": -0.428, "structure_is_from": "the Materials Project"}], "energy_above_that_mixture_meV_per_atom": -5}, "notes_on_the_results": {"notes": ["Through its 4 Te, Ga shares corners with 12 Ta. Through its 4 Te and 2 Se, Ta1 shares edges with 6 Ta, and corners with 3 Ga. Through its 5 Te and 1 Se, Ta2 shares edges with 6 Ta, and corners with 3 Ga.", "The formation energy is relative to α-Ga, bcc Ta, trigonal Te and trigonal Se.", "The magnetic order is undecided, since the lowest states are too close to rank with confidence.", "The gap depends on the order: in r²SCAN+rVV10 and on the same k-points, another state, with opposed spins and no net moment, has a gap that is 0.10 eV wider.", "The band gap is indirect, from a point near k = (0, 0, 0.64) to the zone-boundary point k = (0, 0, 1). At their nearest, the two edges' k-points lie 0.21 Å⁻¹ apart. Both edges of the gap belong to the majority spin. The least direct gap within one spin lies at the zone-boundary point k = (0, 0, 1). Here k is in the reciprocal axes of the conventional cell.", "Spin–orbit coupling changes the gap by at most a third, and on average narrows the direct gaps by under a third of the least one, so the bands are taken not to be inverted by it.", "In r²SCAN+rVV10, a gap as narrow as this crystal's is often half the real one, or less."]}, "run_times": {"relaxation_and_ground_state": ["The learned potential PET-MAD, first guess at the structure, which DFT may not use (13 atoms): 12 s on 4 vCPUs (AMD EPYC).", "r²SCAN+rVV10 single point, 4 runs (13 atoms): from 15 s (48 k-points, light settings) to 29 s (4×4×4 k-mesh, spin-polarised, light settings) on 4 vCPUs (AMD EPYC), summing to 96 s.", "r²SCAN+rVV10 single point, 10 runs (spin-polarised): from 13 s (13 atoms, 48 k-points, light settings) to 42 s (26 atoms, 64 k-points) on 16 vCPUs (AMD EPYC), summing to 4.0 min.", "r²SCAN+rVV10 relaxation (13 atoms, 5×5×5 k-mesh, spin-polarised, 7 steps): 40 s on 16 vCPUs (AMD EPYC).", "r²SCAN+rVV10 single point with band energies, 4 runs (13 atoms, spin-polarised): from 13 s (48 k-points, bands at 11 k-points) to 47 s (128 k-points, bands at 93 k-points) on 16 vCPUs (AMD EPYC), summing to 1.9 min.", "r²SCAN+rVV10+SOC single point with band energies, 2 runs (13 atoms, 48 k-points): 34 s (bands at 11 k-points) and 48 s (with a search for the band edges over many further k-points) on 16 vCPUs (AMD EPYC).", "Together these used 2.2 vCPU-hours."]}}